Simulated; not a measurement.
{"property": "formation energy and charge levels of a defect in a 2D semiconductor or insulator", "host": "monolayer PdS₂ (pentagonal)", "formula": "PdS2", "defect": "an adatom of C", "symbol": "C_ad", "series": ["Adatoms on monolayer PdS₂, with what is put in changing", "Monolayers with C as an adatom, with the host changing"], "method": "Plane-wave PAW DFT in our DFT code, on a free-standing monolayer that repeats only in its plane, with no symmetry and no vibrations. r²SCAN+rVV10 made 139 rough relaxations in a cell of 48 sites at one k-point, from different sites, remade bonds, random moves and net spins, and from the lowest neutral shapes among 120 relaxations in a learned potential. The search had no starts from the learned potential PET-MAD. In 3,051 other cases its starts gave a neutral form over 0.1 eV (4% of a typical gap) below the other first starts' in 1.0%, and such a form of another defect in 2.4%. That test covered only neutral states. r²SCAN+rVV10 relaxed the lowest few at each charge in the main cell of 72 sites at Γ, and HSE06, which has no dispersion here, relaxed the lowest few of those, and each charge's shape at the next. r²SCAN+rVV10 also tried HSE06's lowest. rev-vdW-DF2 relaxed only r²SCAN+rVV10's lowest, or failing that HSE06's. Each of these three functionals has its own lattice, which is held. Forces were brought under 0.025 eV/Å. The charges from −2 to +2 were tried. The screened hybrid is a single point on HSE06's structure. It is r²SCAN with a share of exact exchange that follows the sheet's calculated screening, from 7% at short range to 100% at long range. Spin–orbit coupling is only in the values that name it, which are single points with any moment along the normal. Each listed charge's lowest state in the main cell was tested by our DFT code's search for lower electronic states. A charged cell is corrected to a lone defect by our own form of the dielectric-slab correction (after Komsa and others, Phys. Rev. X 4, 031044), with r²SCAN+rVV10's static polarisabilities and the far atoms' potentials.", "lab_check_and_known_error": "This kind missed its lab check for levels, sites and ionisation energies, and passed it for the type of doping. The levels were measured by tunnelling in Mo and W dichalcogenides on substrates, while these sheets are free, and are themselves uncertain by 0.1 to 0.35 eV. With spin–orbit shifts added, HSE06's one-electron levels missed 21 measured depths by 0.30 eV on average (14% of the gap, against a mark of 10%), mostly by being shallower, and ordered 87% of clearly different pairs rightly. Its charge transition levels missed 12 by 0.29 eV (15%), the screened hybrid's by 0.27 (14%), and both ordered only 55% rightly. HSE06 had the measured type of doping in 24 of 26 cases, and the site, shape or spin in 10 of 14, some of them measured on thicker crystals, and two hosts' ionisation energies missed by 3% on average. Before doubtful measurements were set aside those were 25 of 29, 10 of 15 and, for three hosts, 6%. No formation energy was checked against a measurement. In r²SCAN+rVV10, and mostly in Mo and W dichalcogenides, a cell about twice as large moved formation energies and levels by 0.02 eV on average (under 1% of the mean energy or gap), though a shallow carrier's can move by 0.2. In that functional VASP repeated 49 formation energies to 0.02 eV on average (0.7% of their mean size), and 99 levels to under 0.01 eV (0.3% of the gap). In 59 cases from across this kind, a search with three times the starts found an HSE06 state that was over 0.1 eV lower (4% of a typical gap) at 10 of 195 charges, by up to 0.85 eV, though at none in a Mo or W dichalcogenide.", "definitions": "A defect counts as named while its guests stay near their sites and no other atom leaves its own by most of a bond. Other defects of the same atoms, such as swaps, weren't searched in full. Charge transition levels are thermodynamic, between the lowest shapes and spins found at each charge, and include the weakly screened energy of charging a sheet in vacuum. Of the band gaps, only the screened hybrid's and G₀W₀'s have that energy too, so a level just beyond another method's edge (a negative depth) can be inside a free sheet's gap. The screened hybrid's depths can be a few tenths of an eV too large, as its gap is mostly wider than G₀W₀'s and lacks spin–orbit coupling. A substrate or a dielectric would narrow the gap, and make donors and acceptors shallower. A carrier spreads over the cell if its mean weight on the outer half of the atoms is over 60% of that on all. A charge that is only such a carrier isn't counted, and a method that doesn't hold a charge has no value for its levels. A defect that is positive at mid-gap acts as a donor, and one that is negative as an acceptor, while a neutral one may still be a deep trap. There two charges are given where a level lies within 0.1 eV, and a neutral defect's spread carrier counts as given up. The screening length is 2π times the in-plane polarisability. One-electron levels are Kohn–Sham eigenvalues above that method's valence band, aligned by the far atoms with no charge correction. They're among the ten bands on either side of the last filled one, less those that spread over the cell. Without spin or spin–orbit coupling each holds two electrons. HSE06's solid reservoirs have r²SCAN+rVV10's cells, which are scaled to its own minimum unless they hold layers, chains or molecules. In a limit that is rich in one of the host's elements, the monolayer sets the other's, and no further compound is considered. A method in which the monolayer is unstable against its elements has no such limits. Heights count from the bent sheet, and nearest atoms are in Å from the defect's middle, with z along the normal. Moments are Hirshfeld's. A small v is a vacancy.", "notes": ["HSE06 suits metals poorly, so its formation energies that rest on metallic Pd are less sure, though the levels don't rest on that. In HSE06, r²SCAN+rVV10 and rev-vdW-DF2 that metal has a cohesion of about 3.0, 4.4 and 4.0 eV an atom.", "In r²SCAN+rVV10 the level to the charge +2 lies well inside the valence band, and isn't listed.", "In r²SCAN+rVV10 the level to the charge +1 lies well inside the valence band, and isn't listed.", "At the charge -2, HSE06 didn't hold a further electron at the defect, though a run held it with the same atoms as another defect."], "host_values": {"lattice_constants_Å": {"HSE06": [5.427, 5.524], "r²SCAN+rVV10": [5.407, 5.526], "rev-vdW-DF2": [5.435, 5.551]}, "bonds_in_HSE06_Å": {"S–S": [2.08], "Pd–S": [2.31, 2.32]}, "band_gap_eV": {"HSE06": 2.19, "screened hybrid": 2.76, "r²SCAN+rVV10": 1.44, "rev-vdW-DF2": 1.3, "r²SCAN+rVV10 with spin–orbit coupling": 1.41, "G₀W₀ from r²SCAN, on HSE06's structure": 2.49}, "valence_band_from_the_vacuum_eV": {"HSE06": -6.2, "screened hybrid": -6.53, "r²SCAN+rVV10": -5.75, "rev-vdW-DF2": -5.78, "r²SCAN+rVV10 with spin–orbit coupling": -5.75}, "static_screening_length_in_r²SCAN+rVV10_Å": 24.8, "formation_energy_eV_per_formula_unit": {"HSE06": -1.29, "r²SCAN+rVV10": -0.65, "rev-vdW-DF2": -0.58}}, "states": [{"charge": 0, "method": "HSE06", "net_spin_μB": 0, "structure": "One S lies 1.22 Å outwards and 0.60 Å sideways from a site of S, with 1 C at 1.67 Å and 1 Pd at 2.38 Å. From it, that site's other neighbours are 1 S at 2.99 Å and 1 Pd at 3.22 Å. One C lies 0.17 Å inwards and 0.29 Å sideways from a site of S, with 2 S at 1.67 and 1.76 Å and 1 Pd at 2.03 Å. The sheet bends by 0.2 Å across the cell.", "Bader_charges_e": ["S +0.13", "C -0.52"], "nearest_atoms": ["S -0.41 0.18 2.02", "C 0.41 -0.18 0.61", "S 1.19 1.08 -0.35", "Pd 0.76 -2.10 0.07", "Pd -2.05 0.61 0.35", "S -1.50 2.77 0.94", "S 2.89 -1.57 -0.63", "S -1.38 -2.78 0.76", "Pd 3.44 0.53 0.06", "S -2.55 -1.54 -0.41", "Pd 0.67 3.28 0.26"], "next_states_found": [{"higher_by_eV": {"HSE06": 0.01}, "net_spin_μB": 0, "structure": "One S lies 1.20 Å outwards and 0.58 Å sideways from a site of S, with 1 C at 1.66 Å and 1 Pd at 2.38 Å. From it, that site's other neighbours are 1 S at 2.99 Å and 1 Pd at 3.24 Å. One C lies 0.16 Å inwards and 0.34 Å sideways from a site of S, with 2 S at 1.66 and 1.76 Å and 1 Pd at 2.01 Å. The sheet bends by 0.3 Å across the cell."}]}, {"charge": -1, "method": "HSE06", "net_spin_μB": 1, "structure": "One S lies 1.36 Å outwards and 0.51 Å sideways from a site of S, with 1 C at 1.68 Å and 1 Pd at 2.54 Å. From it, that site's other neighbours are 1 S at 3.04 Å and 1 Pd at 3.27 Å. One C lies 0.20 Å inwards and 0.10 Å sideways from a site of S, with 2 S at 1.68 and 1.81 Å and 2 Pd at 2.07 and 2.20 Å.", "largest_moments_μB": ["S 0.33", "Pd 0.32", "S 0.06"], "Bader_charges_e": ["S -0.01", "C -0.50"], "charge_correction_eV": 0.74, "nearest_atoms": ["S 0.21 0.22 -2.07", "C -0.21 -0.22 -0.50", "S 0.88 -1.26 0.50", "Pd -2.17 -0.72 -0.05", "Pd 0.38 1.87 -0.15", "S -1.67 -2.86 -0.75", "S -1.79 2.62 -0.70", "S -2.83 1.42 0.61", "S 2.54 1.35 0.60", "Pd 3.10 -0.75 -0.07", "Pd 0.42 -3.48 -0.04"], "next_states_found": [{"higher_by_eV": {"HSE06": 0.04}, "net_spin_μB": 1, "structure": "One S lies 1.12 Å outwards and 0.64 Å sideways from a site of S, with 1 C at 1.68 Å and 1 Pd at 2.33 Å. From it, that site's other neighbours are 1 S at 2.97 Å and 1 Pd at 3.21 Å. One C lies 0.14 Å inwards and 0.41 Å sideways from a site of S, with 2 S at 1.68 and 1.73 Å and 1 Pd at 2.02 Å. The sheet bends by 0.2 Å across the cell."}]}], "lowest_neutral_shapes_of_the_search": [{"method": "r²SCAN+rVV10, roughly, in the small cell", "above_the_lowest_eV": 0.0, "net_spin_μB": 0, "structure": "One S lies 1.21 Å outwards and 0.62 Å sideways from a site of S, with 1 C at 1.68 Å and 1 Pd at 2.38 Å. From it, that site's other neighbours are 1 S at 3.02 Å and 1 Pd at 3.23 Å. One C lies 0.20 Å inwards and 0.26 Å sideways from a site of S, with 2 S at 1.68 and 1.77 Å and 2 Pd at 2.04 and 2.55 Å. The sheet bends by 0.1 Å across the cell."}, {"method": "r²SCAN+rVV10, roughly, in the small cell", "above_the_lowest_eV": 0.01, "net_spin_μB": 0, "structure": "One S lies 1.19 Å outwards and 0.61 Å sideways from a site of S, with 1 C at 1.67 Å and 1 Pd at 2.37 Å. From it, that site's other neighbours are 1 S at 3.01 Å and 1 Pd at 3.27 Å. One C lies 0.19 Å inwards and 0.31 Å sideways from a site of S, with 2 S at 1.67 and 1.77 Å and 2 Pd at 2.02 and 2.58 Å. The sheet bends by 0.2 Å across the cell."}, {"method": "r²SCAN+rVV10, roughly, in the small cell", "above_the_lowest_eV": 1.13, "net_spin_μB": 0, "structure": "One S lies 1.27 Å outwards and 0.50 Å sideways from a site of S, with 1 C at 1.86 Å and 1 S at 2.05 Å. From it, that site's other neighbours are 2 Pd at 3.21 and 3.28 Å. One C lies 0.37 Å inwards and 0.26 Å sideways from a site of S, with 2 S at 1.85 Å and 2 Pd at 2.07 Å. The sheet bends by 0.3 Å across the cell."}, {"method": "r²SCAN+rVV10, roughly, in the small cell", "above_the_lowest_eV": 1.86, "net_spin_μB": 0, "structure": "One C lies 0.79 Å beyond the sheet's outer plane of atoms, with 1 S at 1.60 Å and 1 Pd at 1.92 Å. Of the host's atoms, these have drawn apart: Pd–S from 2.33 to 3.13 Å. The sheet bends by 0.4 Å across the cell."}], "run_times": ["r²SCAN+rVV10 single point in our DFT code (48 atoms): 17 s on 4 vCPUs (AMD EPYC).", "r²SCAN+rVV10 rough relaxations of the search, up to eight in turn, in our DFT code, 25 runs (49 atoms): 95 to 2,336 s each on 4 vCPUs (AMD EPYC 9755).", "relaxations with a learned potential, and not DFT (49 atoms): 6 s on one shared H100.", "r²SCAN+rVV10 single point in our DFT code, 4 runs (72 to 73 atoms): 18 to 123 s each on 16 vCPUs (AMD EPYC, AMD EPYC 9755).", "r²SCAN+rVV10 relaxation in our DFT code, 12 runs (73 atoms): 77 to 216 s each on 16 vCPUs (AMD EPYC 9755, Intel Xeon 6975P-C).", "HSE06 single point in our DFT code (72 atoms): 10 s on one H200.", "HSE06 relaxation in our DFT code, 10 runs (73 atoms): 11 to 34 s each on one H100.", "HSE06 search for a lower electronic state in our DFT code, 5 runs (73 atoms): 22 to 60 s each on one H100.", "r²SCAN+rVV10 search for a lower electronic state in our DFT code, 5 runs (73 atoms): 115 to 602 s each on 16 vCPUs (AMD EPYC 9755, Intel Xeon 6975P-C).", "screened hybrid single point in our DFT code (72 atoms): 20 s on one H100.", "screened hybrid single point with a search for a lower electronic state in our DFT code, 2 runs (73 atoms): 29 to 53 s each on one H100.", "rev-vdW-DF2 single point in our DFT code (72 atoms): 16 s on 16 vCPUs (AMD EPYC).", "rev-vdW-DF2 relaxation with a search for a lower electronic state in our DFT code, 2 runs (73 atoms): 80 to 239 s each on 16 vCPUs (AMD EPYC 9755).", "r²SCAN+rVV10 spin–orbit single point in our DFT code (72 atoms): 13 s on one H100.", "r²SCAN+rVV10 spin–orbit single point with a search for a lower electronic state in our DFT code, 2 runs (73 atoms): 13 to 18 s each on one H100."]}